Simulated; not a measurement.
{"formula": "Y4Mg3Au", "space_group": "P4/mmm", "property": "Bader charges", "method": {"name": "r²SCAN, with Bader's analysis of the density", "program": "our DFT code", "known_error": "In our tests on over 100 crystals, our DFT code's and VASP's mean charges of an element differed by 0.01 e in the median, and by about 0.3 e at most, in perchlorates, where our DFT code's match a calculation with all the electrons."}, "notes": ["Sites are numbered by element in the order of the structure's list, and are given only where an element's atoms differ by 0.05 e or more.", "A Bader charge is not an oxidation state: in a salt it's usually smaller, and in an alloy it also counts how the atoms share the space.", "Our own script averages the atoms' charges, and gives any maximum of the density on a bond between two like atoms of a non-metal or metalloid to those atoms.", "Electrons between the atoms, as in an electride, count as an atom's unless the density has a maximum there.", "The values leave out spin–orbit coupling."], "caution": "The crystal's structure or ground state is in some doubt; see the notes after the results.", "structure": {"cell": {"a": 3.713, "c": 15.29}, "sites": [["Y", "2g", 0, 0, 0.1307], ["Y", "2g", 0, 0, 0.3894], ["Mg", "1c", 0.5, 0.5, 0], ["Mg", "2h", 0.5, 0.5, 0.2566], ["Au", "1d", 0.5, 0.5, 0.5]], "relaxed_in": "r²SCAN", "starting_structure": "a calculated one from the Alexandria database"}, "values": {"mean_charges_e": {"Y": 1.19, "Mg": -0.85, "Au": -2.23}, "charges_of_unlike_sites_e": {"Y1": 0.97, "Y2": 1.42, "Mg1": -0.89, "Mg2": -0.82}, "mean_basin_volumes_Å3": {"Y": 21.5, "Mg": 29.6, "Au": 35.9}}, "ground_state": {"method": "r²SCAN", "program": "our DFT code", "energy_above_hull_meV_per_atom": 27, "magnetic_order": "ferromagnetic", "kind_of_order_is_decided_in_this_method": false}, "notes_on_the_results": {"notes": ["The remaining notes are on the crystal's structure and ground state.", "The magnetic order is undecided, since a rougher run with opposed spins, which are slight within the atomic spheres, ended near or below parallel spins and wasn't followed up. DFT often gives a metal weak moments that the real one lacks, so this one's may not be real."]}, "run_times": {"this_property": ["Our DFT code, r²SCAN single point with Bader charges (8 atoms, 400 k-points, spin-polarised): 67 s on 4 vCPUs (AMD EPYC)."]}}